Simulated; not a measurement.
{"formula": "Rb2B2Se7", "space_group": "C2/c", "property": "band gap", "method": {"name": "HSE06, without phonons or spin–orbit coupling, but for the values that name the coupling", "program": "dft", "known_error": "In our tests on 150 semiconductors to which it gave 1 to 4 eV, HSE06 missed the measured gap by 0.3 eV on average, and was up to about 1 eV too narrow in ionic ones."}, "notes": ["HSE06's band edges were sought on its k-mesh, at points where the ground state's bands lie at or near their edges, and where its own levels pointed to a narrower gap. So a place that symmetry doesn't fix is usually taken from those bands, and is only rough.", "Coordinates of k are in the reciprocal axes of the conventional cell."], "values": {"band_gap_eV": 2.82, "gap_type": "indirect", "valence_top_at": "Γ", "conduction_bottom_at": "near k = (1, 0.33, 0)", "least_direct_gap_eV": 2.9, "least_direct_gap_at": "near k = (1, 0.13, 0)", "band_gap_with_spin_orbit_eV": 2.81}, "structure": {"cell": {"a": 15.723, "b": 7.248, "c": 12.388, "beta": 121.09}, "sites": [["Rb", "8f", 0.1046, 0.2312, 0.0197], ["B", "8f", 0.1161, 0.2709, 0.3487], ["Se", "4e", 0, 0.4539, 0.25], ["Se", "8f", 0.0817, 0.014, 0.2671], ["Se", "8f", 0.1301, 0.2917, 0.5218], ["Se", "8f", 0.228, 0.3851, 0.3337]], "relaxed_in": "r²SCAN+rVV10", "starting_structure": "a measured one from the Crystallography Open Database"}, "ground_state": {"method": "r²SCAN+rVV10", "program": "dft", "energy_above_hull_meV_per_atom": 0, "band_gap_eV": 2.11, "magnetic_order": "none"}, "notes_on_the_results": {"notes": ["The gap with spin–orbit coupling is HSE06's, less the 0.01 eV that the coupling takes from the gap in r²SCAN on this structure."]}, "run_times": {"this_property": ["HSE06 single point with band energies (22 atoms, 24 k-points, bands at 5 k-points): 44 s on 32 vCPUs (AMD EPYC).", "r²SCAN single point (22 atoms, 24 k-points): 12 s on 4 vCPUs (AMD EPYC).", "r²SCAN single point (22 atoms, 60 k-points): 13 s on 16 vCPUs (AMD EPYC).", "r²SCAN single point with band energies, 2 runs (22 atoms, 24 k-points): 14 s (bands at 42 k-points) and 21 s (bands at 52 k-points) on 16 vCPUs (AMD EPYC).", "r²SCAN+SOC single point with band energies (22 atoms, 24 k-points, with a search for the band edges over many further k-points): 1.9 min on 16 vCPUs (AMD EPYC).", "Together these used 68 vCPU-minutes.", "Of these, the runs added for a study of the band edges with spin–orbit coupling (methods run: r²SCAN, r²SCAN+SOC) used 45 vCPU-minutes.", "A calculation may also rest on runs that weren't added for it."]}}